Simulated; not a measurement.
{"formula": "CsCdAuS2", "space_group": "Cmme", "property": "relaxed structure and ground state", "method": {"name": "r²SCAN+D4", "program": "dft", "in_general": "The crystal is relaxed with density functional theory in a plane-wave PAW code, using r²SCAN+D4, with spin. That is r²SCAN, a meta-GGA functional, with the D4 correction for dispersion forces. DFT starts from a learned potential's guess (PET-MAD or PET-OMat) where that lies near the starting structure, and from the starting structure too where the guess goes far. A few collinear magnetic orders are tried wherever a moment survives, and the relaxation keeps the starting symmetry unless such an order lowers it. All this is at 0 K, for perfectly ordered crystals, without zero-point energy, spin–orbit coupling or a Hubbard U. D4 adds an attraction between pairs of atoms, whose strength goes by their elements, their numbers of neighbours and their estimated charges, and a term for triples. For many elements the pairs' strength can change abruptly with the number of neighbours, which put steps of up to 40 meV per atom in the energies of their measured crystals as we scaled the cells. Such steps turned up with Be, Na, Mg, K, Ca, Cr, Mn, Fe, Co, Ni, Rb, Sr, Tc, Ru, Pd, In, Sn, Cs, Ba, Eu, Re, Os, Tl and Pb, though seldom with some of them. Smaller ones, of up to about 7 meV per atom, also turned up with some of the other elements, most often Mo and W."}, "notes": ["The dispersion term of r²SCAN+D4 can change abruptly with an atom's number of neighbours. As we scaled measured crystals' cells, this put steps of up to 5 meV per atom in the energies of some with Cs. We didn't check this crystal or its elements' references for such a step. One could make its cell and energy wrong."], "values": {"volume_Å3_per_atom": 28.13, "density_g_per_cm3": 5.98, "formation_energy_eV_per_atom": -0.872, "band_gap_eV": 2.61, "least_direct_gap_eV": 2.83, "magnetic_order": "none"}, "structure": {"cell": {"a": 6.595, "b": 14.033, "c": 6.08}, "sites": [["Cs", "4g", 0, 0.25, 0.2709], ["Cd", "4a", 0.25, 0, 0], ["Au", "4d", 0, 0, 0.5], ["S", "8m", 0, 0.1087, 0.7877]], "relaxed_in": "r²SCAN+D4", "starting_structure": "a measured one from the Crystallography Open Database", "before_relaxation": {"space_group": "Cmme", "cell": {"a": 6.583, "b": 14.055, "c": 6.037}, "sites": [["Cs", "4g", 0, 0.25, 0.2719], ["Cd", "4a", 0.25, 0, 0], ["Au", "4d", 0, 0, 0.5], ["S", "8m", 0, 0.1087, 0.7881]]}}, "measured": ["Measured at an unlisted temperature: a = 6.583 Å, b = 14.055 Å and c = 6.037 Å (Chemistry - A European Journal, 1998; COD 1510375). The relaxed volume is 0.7% larger. In the measured cell, the relaxed fractional coordinates put every atom within 0.01 Å of its measured place."], "notes_on_the_results": {"notes": ["Relaxed CsCdAuS₂: space group Cmme, 10 atoms in the primitive cell, 28.13 Å³ per atom, 5.98 g/cm³", "Neighbours: Cs has 8 S (2 at 3.54, 2 at 3.72 and 4 at 3.86 Å) and 2 Au at 3.77 Å [CsS₈ cube]. Cd has 4 S at 2.59 Å [CdS₄ tetrahedron, angles 101 to 120°]. Au has 2 S at 2.32 Å (180° apart). S has 1 Au at 2.32 Å, 2 Cd at 2.59 Å and 4 Cs (1 at 3.54, 1 at 3.72 and 2 at 3.86 Å). The shortest Cd–Cd distance is 3.30 Å, Au–Au 3.30 Å and Cd–Au 3.46 Å.", "Formation energy: −0.872 eV per atom, from bcc Cs (space group Im-3m), hcp Cd (space group P6_3/mmc), fcc Au (space group Fm-3m) and orthorhombic S₈ (space group Fddd).", "Magnetism: no moments survive from a start with parallel spins.", "Band gap (r²SCAN+D4): 2.61 eV, indirect, from the zone-boundary point k = (0, 1, 0.5) to a point near k = (0, 0, 0.09). The least direct gap is 2.83 eV, at a point near k = (0, 0, 0.13). Here k is in the reciprocal axes of the conventional cell."]}, "run_times": {"this_calculation": ["r²SCAN+D4 single point, 2 runs (10 atoms): 18 s (144 k-points) and 20 s (36 k-points, spin-polarised) on 4 vCPUs.", "r²SCAN+D4 relaxation (10 atoms, 36 k-points, 5 steps): 16 s on 4 vCPUs (AMD EPYC).", "r²SCAN+D4 single point with band energies, 3 runs (10 atoms, 36 k-points): from 8 s (bands at 20 k-points) to 43 s (bands at 34 k-points) on 4 vCPUs, summing to 70 s.", "Together these used 8.3 vCPU-minutes."]}}